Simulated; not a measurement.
{"property": "migration barrier, by several methods", "host": "ZnSe", "host_structure": "zinc-blende", "defect": "interstitial Ti", "charge": 1, "unpaired_electrons": 3, "definition": "The highest point of the lowest path that was found on which the guest can travel without end in at least one direction, counted from the defect's lowest form (a form is a relaxed local minimum), at a fixed charge and spin. As for diffusion in equilibrium, the path needn't pass through that form, though a guest that starts there has to get out of it first. The guest may take a host atom's site while that atom stays beside it (within 3.3 Å for the lowest form, unless the path has a lower one, and about 4.7 Å on the way, or 0.3 Å more in the larger cell). It leaves out the energy to form the defect, and any trapping at others. That path is r²SCAN's, for travel in all three dimensions. A rough first look in r²SCAN tried the charges +4, +3, +2, +1 and 0, and set aside 0, for which it had no lowest form that held its carriers. This one was taken as the lowest of the rest over part of the gap. It needn't be the stable one at a given Fermi level.", "in_every_method": "The structures are r²SCAN's, in fixed supercells on the host's r²SCAN lattice, and the other methods' values are at those. A method shares the doubts of those that it builds on. There is no zero-point, thermal or spin–orbit term, and the two functionals have no added dispersion term. The number of unpaired electrons is held. A charged cell has a uniform background, and no correction, which would nearly cancel in a barrier.", "check_against_measurements": "Only the two functionals were set against measurements of anything like this defect. The search can miss a lower form or path, which no later method would mend, and a measured barrier can include trapping or be along a harder direction.", "methods": [{"method": "r²SCAN", "program": "dft", "how": "Plane-wave PAW DFT, on the host's r²SCAN lattice, with the supercell fixed and all atoms free. Forms were relaxed from many starts and joined by climbing-image elastic bands, in r²SCAN at 420 eV, in 64 sites with 2×2×2 k-points. The search then went on from its low forms and hops in 128 sites with one mean-value k-point. In all it took 133 relaxations and 52 bands in r²SCAN. r²SCAN's barrier is from single points on the deciding structures, at 520 eV with 2×2×2 k-points. Those runs were made earlier, and aren't among the times below.", "known_error": "It missed 10 loosely measured barriers of interstitials, most in nitrides, by 0.43 eV on average (at worst 1.15 too low).", "doubts": ["Some of these results are doubtful; see the notes after them."], "barrier_eV": 1.47, "notes_on_the_results": {"doubts": ["The search reached its limit of time before it had tried every likely hop, so a lower path is likelier than usual.", "If the spin changes on the way, to 1 unpaired electrons, the barrier in r²SCAN could be as low as 1.28 eV. The crossing between the spins wasn't calculated."]}}, {"method": "HSE06", "program": "dft", "how": "r²SCAN's value, plus the change from r²SCAN to HSE06 in self-consistent single points, in 64 sites at 520 eV with 2×2×2 k-points.", "known_error": "With its own structures it did about as well as r²SCAN on those.", "doubts": ["Some of these results are doubtful; see the notes after them."], "barrier_eV": 1.5, "notes_on_the_results": {"doubts": ["In earlier runs, with structures that HSE06 relaxed itself, its barrier was 1.68 eV, so r²SCAN's may not suit this or the later methods."]}}, {"method": "RPA+ on r²SCAN's orbitals", "program": "dft", "how": "r²SCAN's value, plus the change from r²SCAN to exact exchange with random-phase correlation and a local short-range correction, evaluated once on r²SCAN's orbitals. That is for the whole cell of 64 sites at 500 eV, without the cores' correlation, at the one k-point (½, ½, 0).", "known_error": "It wasn't checked on this sort of defect, and was no nearer than r²SCAN to other guests' measured barriers. Another k-point moved its change by up to 0.24 eV in a test with a small gap, and by 0.03 or less in four others.", "barrier_eV": 1.47, "each_run_with_its_scf": ["45.3 minutes on 60 vCPUs, with 34 GiB", "45.8 minutes on 60 vCPUs, with 34 GiB"]}, {"method": "RPA+ on HSE06's orbitals", "program": "dft", "how": "HSE06's value, plus the change from HSE06 to exact exchange with random-phase correlation and a local short-range correction, evaluated once on HSE06's orbitals. That is for the whole cell of 64 sites at 500 eV, without the cores' correlation, at the one k-point (½, ½, 0).", "known_error": "It wasn't checked on this sort of defect, and was no nearer than r²SCAN to other guests' measured barriers. Other k-points moved its change by up to 0.05 eV in five hops in Si and Ge.", "barrier_eV": 1.47, "each_run_with_its_scf": ["61.1 minutes on 60 vCPUs, with 49 GiB", "85.6 minutes on 60 vCPUs, with 49 GiB"]}, {"method": "CCSD(T) embedded in RPA+", "program": "dft", "how": "The value in RPA+ on HSE06's orbitals, plus the change when coupled cluster with singles, doubles and perturbative triples replaces it for a region around the defect, in the same cell and at the same k-point. It keeps about 8 to 11 virtual natural orbitals for each occupied one, with an MP2 correction for more. The rest of the crystal stays in RPA+.", "known_error": "It wasn't checked on this sort of defect, and was no nearer than r²SCAN to other guests' measured barriers. A larger region or more virtual orbitals moved it by up to 0.03 eV in five simple closed-shell hops.", "why_null": "It wasn't run, since a region of whole shells, with all the nearest neighbours of the atoms that change, would have over about 33 occupied orbitals, the limit that was set for these machines' memory.", "barrier_eV": null}], "structures": {"about": "r²SCAN's places in the smaller cell, in Å, of the atoms near the change, at the minimum and then at the saddle, where like atoms are paired by nearness. The saddle needn't lie beside the minimum, so the arrows needn't show a single hop, and an atom's periodic image may be nearer to the guest than the place that is shown.", "unit_cell_ang": [[5.666, 0.0, 0.0], [0.0, 5.666, 0.0], [0.0, 0.0, 5.666]], "supercell_ang": [[0.0, -11.332, 0.0], [-11.332, 0.0, 0.0], [0.0, 0.0, -11.332]], "atoms": ["Ti 0.00 0.00 0.00 → 0.81 -0.82 0.42", "Se 0.00 -2.83 0.00 → -0.24 -3.06 0.11", "Se 2.83 0.00 0.00 → 3.06 0.23 0.11", "Zn 1.54 -1.54 -1.55 → 1.61 -1.63 -1.82", "Se 0.00 0.00 2.83 → 0.01 0.00 2.79", "Zn -1.55 1.54 -1.54 → -1.40 1.40 -1.36", "Zn -1.54 -1.55 1.55 → -1.69 -1.54 1.49", "Zn 1.54 1.55 1.54 → 1.54 1.69 1.47", "Se 0.00 0.00 -2.83 → 0.02 -0.02 -2.80", "Se 0.00 2.83 0.00 → 0.01 2.88 0.01", "Se -2.83 0.00 0.00 → -2.88 -0.01 0.01"]}, "run_times": ["r²SCAN single point, in the DFT code, 2 runs (65 atoms): 68 to 115 s each on 16 vCPUs (AMD EPYC).", "HSE06 single point, in the DFT code, 2 runs (65 atoms): 416 to 1,353 s each on 16 vCPUs (AMD EPYC).", "RPA+ single point on r²SCAN's orbitals, in the DFT code, 2 runs (65 atoms): 2,721 to 2,749 s each on 60 vCPUs (Intel Xeon).", "RPA+ single point on HSE06's orbitals, in the DFT code, 2 runs (65 atoms): 3,668 to 5,140 s each on 60 vCPUs (Intel Xeon)."]}